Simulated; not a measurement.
{"material": "amorphous BeSiO₃ on GaN", "family": "amorphous insulators on GaN and silicon carbide", "design": {"channel": "GaN", "host": "Si", "guest": "Be", "share": 0.5, "nitrogen": 0}, "what": "one cell of amorphous BeSiO₃", "formula": "Be26O78Si26", "method": "Quenched from the melt with the learned potential PET-MAD, which also gave the vibrations, and relaxed with its cell in r²SCAN (our DFT code). The gap with vibrations is from one snapshot, so its difference from the gap at rest is noisy. A gap is at Γ. It passes over one filled level for every 20 anions, and up to as many empty ones that are spread over fewer than ten atoms. The optical permittivity is from r²SCAN in VASP.", "check_against_measurements": {"summary": "Barriers for holes were compared with 18 photoemission values from three groups, mostly of simple oxides on GaN. A change of insulator within one group's values was 0.63 eV off, against 1.03 eV for predicting no change, but among the metal oxides alone it was hardly better than predicting no change. Barriers for electrons failed the same check (1.6 eV off, no better than no change), and oxynitrides, the interface's own dipole and the other properties are unchecked.", "properties": {"barrier for holes": {"bar": "missed, with an error in a change of 0.63 eV, where 0.5 was allowed and predicting no change gives 1.03", "least_change_taken_as_resolved": "0.65 eV"}}, "failed": {"barrier for electrons": "an error in a change of 1.63 eV, against a bar of 0.50 and 1.60 for predicting no change"}}, "known_limit": "Against 12 measured cases on GaN and SiC, ten of this method's conduction edges were within about 0.8 eV, as often high as low. MgO's was about 3 eV too low, and that of an oxide of Al and Ti 1.5 eV too high. So a change in the barrier for electrons between insulators was no better than predicting none.", "caveats": ["By our own rule, a cell is partly crystallised if its cations' strongest Bragg peak is over half a perfect crystal's. Glassy ones have 0.15 to 0.4 of it, and some lie between.", "The hybrid's gaps of these glasses can miss those of real films by about 2 eV either way. Silica's is 9.9 eV against a measured 8.9 (Afanas'ev and Stesmans, 2000), and MgO's barriers on GaN are 2.3 eV for holes and 0.1 for electrons, against a measured 1.2 and 2.8 (Supardan and colleagues, 2019)."], "quench_ps": 14.1, "partly_crystallised": false, "density_g_cm3": 2.234, "optical_permittivity_zz": 2.275, "gap_ev": {"r2scan": 5.462, "hse06": 6.614, "dielectric_dependent_pbe0": 9.3, "dielectric_dependent_pbe0_with_vibrations": 9.043}, "cations": {"Be": {"anions_around": 3.385, "median_bond_angstrom": 1.59}, "Si": {"anions_around": 4.038, "median_bond_angstrom": 1.626}}, "largest_force_left_ev_angstrom": 0.018, "structure_from_learned_potential": {"lattice_angstrom": [[11.856, 0.0, 0.0], [0.0, 11.856, 0.0], [0.0, 0.0, 11.856]], "sites_fractional": [["O", 0.4249, 0.2063, 0.2342], ["Be", 0.1453, 0.2504, 0.8888], ["Be", 0.3823, 0.5234, 0.4184], ["O", 0.1297, 0.1722, 0.4024], ["O", 0.5825, 0.5391, 0.9334], ["O", 0.2544, 0.7286, 0.697], ["O", 0.3819, 0.6655, 0.1477], ["O", 0.2083, 0.7758, 0.315], ["Be", 0.7746, 0.5362, 0.7803], ["O", 0.7926, 0.25, 0.3882], ["Be", 0.8662, 0.2272, 0.6255], ["O", 0.0613, 0.397, 0.1363], ["O", 0.7211, 0.806, 0.8863], ["Si", 0.1594, 0.6581, 0.6314], ["O", 0.0346, 0.7092, 0.6828], ["O", 0.9645, 0.2457, 0.5361], ["O", 0.5208, 0.848, 0.2368], ["O", 0.2894, 0.5724, 0.3415], ["Be", 0.9952, 0.7489, 0.0195], ["O", 0.1528, 0.1234, 0.6118], ["O", 0.5342, 0.3487, 0.6318], ["O", 0.1601, 0.3384, 0.5533], ["Si", 0.8481, 0.5427, 0.3625], ["O", 0.959, 0.515, 0.748], ["O", 0.5832, 0.8675, 0.4563], ["Be", 0.9306, 0.7679, 0.4174], ["O", 0.8901, 0.1226, 0.7089], ["O", 0.757, 0.6881, 0.0878], ["Be", 0.9749, 0.8388, 0.6415], ["Si", 0.1168, 0.0555, 0.1488], ["Be", 0.0398, 0.897, 0.4397], ["Si", 0.7612, 0.8082, 0.0222], ["O", 0.8257, 0.6678, 0.757], ["O", 0.7174, 0.5832, 0.3125], ["Si", 0.4595, 0.5141, 0.88], ["O", 0.6957, 0.905, 0.0851], ["Be", 0.7363, 0.3483, 0.4641], ["Si", 0.167, 0.9877, 0.6078], ["O", 0.3674, 0.9996, 0.9633], ["Be", 0.3437, 0.18, 0.1417], ["O", 0.4037, 0.838, 0.8187], ["O", 0.6022, 0.6519, 0.4979], ["Si", 0.9623, 0.6472, 0.7861], ["Be", 0.0583, 0.2081, 0.3063], ["Si", 0.1016, 0.2175, 0.5246], ["O", 0.1707, 0.5292, 0.6721], ["O", 0.8987, 0.8456, 0.0139], ["Si", 0.9469, 0.382, 0.209], ["O", 0.666, 0.7947, 0.6603], ["Be", 0.2537, 0.8927, 0.3828], ["O", 0.1962, 0.1295, 0.8878], ["O", 0.1579, 0.6743, 0.5001], ["O", 0.2022, 0.5567, 0.0519], ["Si", 0.6672, 0.2142, 0.9034], ["O", 0.4499, 0.7849, 0.6091], ["Be", 0.213, 0.665, 0.3872], ["Si", 0.5403, 0.1364, 0.2251], ["Be", 0.4765, 0.0959, 0.995], ["Si", 0.9047, 0.175, 0.8407], ["Si", 0.6637, 0.3563, 0.6759], ["O", 0.8995, 0.6502, 0.4169], ["Si", 0.6863, 0.465, 0.9784], ["O", 0.0687, 0.7504, 0.1262], ["O", 0.1149, 0.3439, 0.7724], ["O", 0.6662, 0.3234, 0.9967], ["O", 0.7931, 0.1615, 0.9181], ["O", 0.5719, 0.1249, 0.916], ["O", 0.4849, 0.8343, 0.0352], ["O", 0.8353, 0.3082, 0.1712], ["Be", 0.7674, 0.2364, 0.2684], ["Si", 0.1299, 0.4403, 0.027], ["O", 0.0623, 0.0069, 0.0321], ["O", 0.7024, 0.4835, 0.6943], ["O", 0.6621, 0.2832, 0.7892], ["O", 0.0293, 0.1374, 0.2066], ["Be", 0.9381, 0.9954, 0.7368], ["O", 0.9937, 0.3217, 0.3227], ["O", 0.6339, 0.4289, 0.4427], ["O", 0.897, 0.3107, 0.7844], ["O", 0.4621, 0.5293, 0.7447], ["O", 0.9496, 0.8481, 0.5156], ["O", 0.056, 0.9426, 0.6762], ["O", 0.0167, 0.2116, 0.9173], ["O", 0.1588, 0.9369, 0.4751], ["O", 0.8512, 0.4365, 0.446], ["Si", 0.3509, 0.8248, 0.6941], ["O", 0.376, 0.6103, 0.9283], ["Si", 0.5059, 0.9222, 0.3549], ["O", 0.1531, 0.946, 0.2224], ["Be", 0.9537, 0.9573, 0.9781], ["Be", 0.3859, 0.601, 0.2609], ["O", 0.211, 0.3398, 0.9775], ["O", 0.234, 0.1151, 0.1155], ["Be", 0.9071, 0.3104, 0.4254], ["O", 0.381, 0.1975, 0.0134], ["O", 0.792, 0.495, 0.9028], ["O", 0.6508, 0.2235, 0.2076], ["O", 0.4881, 0.5576, 0.3331], ["O", 0.5264, 0.0513, 0.116], ["Si", 0.1023, 0.8191, 0.2351], ["Be", 0.2844, 0.1023, 0.979], ["Be", 0.4597, 0.7769, 0.1487], ["O", 0.004, 0.6863, 0.9057], ["Si", 0.9923, 0.402, 0.8167], ["O", 0.0287, 0.453, 0.937], ["Be", 0.5726, 0.9242, 0.1112], ["Be", 0.7366, 0.5898, 0.1672], ["Be", 0.0759, 0.0866, 0.9213], ["O", 0.9586, 0.0258, 0.8659], ["O", 0.2862, 0.9411, 0.6561], ["O", 0.3233, 0.3652, 0.7007], ["Si", 0.762, 0.7945, 0.7574], ["Be", 0.3441, 0.3124, 0.9663], ["O", 0.375, 0.9212, 0.388], ["O", 0.6968, 0.4747, 0.1168], ["Si", 0.5764, 0.7739, 0.5564], ["O", 0.4244, 0.3929, 0.9206], ["Si", 0.432, 0.4349, 0.6495], ["O", 0.5587, 0.0478, 0.3297], ["Si", 0.2999, 0.6521, 0.0308], ["O", 0.2758, 0.7844, 0.9981], ["Be", 0.7051, 0.3304, 0.1276], ["Si", 0.3808, 0.8659, 0.9501], ["O", 0.9998, 0.8383, 0.3259], ["O", 0.8681, 0.8751, 0.7231], ["Si", 0.6085, 0.5527, 0.4023], ["Si", 0.1961, 0.3958, 0.6697], ["O", 0.3904, 0.4939, 0.5365], ["O", 0.9019, 0.5098, 0.2385], ["O", 0.7517, 0.2915, 0.5913]]}, "structure_after_r2scan": {"lattice_angstrom": [[11.814, -0.08, -0.085], [-0.08, 11.671, -0.072], [-0.085, -0.072, 11.929]], "sites_fractional": [["O", 0.4241, 0.2106, 0.2381], ["Be", 0.1455, 0.2512, 0.8884], ["Be", 0.3804, 0.5197, 0.416], ["O", 0.1307, 0.1713, 0.403], ["O", 0.5833, 0.5402, 0.9313], ["O", 0.2532, 0.7365, 0.6899], ["O", 0.3843, 0.6658, 0.1491], ["O", 0.2052, 0.7726, 0.3182], ["Be", 0.776, 0.5343, 0.7828], ["O", 0.7903, 0.2472, 0.3851], ["Be", 0.8625, 0.2173, 0.6177], ["O", 0.0624, 0.3968, 0.1385], ["O", 0.7212, 0.8081, 0.885], ["Si", 0.1582, 0.658, 0.6293], ["O", 0.0335, 0.7099, 0.6785], ["O", 0.9609, 0.2381, 0.5317], ["O", 0.5274, 0.8496, 0.237], ["O", 0.2872, 0.5679, 0.3388], ["Be", 0.9949, 0.7487, 0.0187], ["O", 0.1544, 0.128, 0.6126], ["O", 0.5319, 0.3448, 0.6298], ["O", 0.1502, 0.3449, 0.5539], ["Si", 0.8465, 0.544, 0.3649], ["O", 0.9604, 0.5148, 0.7489], ["O", 0.5865, 0.8701, 0.4571], ["Be", 0.9257, 0.7749, 0.417], ["O", 0.891, 0.1212, 0.7082], ["O", 0.7492, 0.6919, 0.089], ["Be", 0.977, 0.8396, 0.6387], ["Si", 0.1173, 0.0543, 0.1494], ["Be", 0.0419, 0.9006, 0.4396], ["Si", 0.7592, 0.8114, 0.0215], ["O", 0.8261, 0.667, 0.7573], ["O", 0.715, 0.5811, 0.3114], ["Si", 0.4596, 0.5133, 0.8764], ["O", 0.6978, 0.9131, 0.0828], ["Be", 0.7344, 0.3453, 0.4625], ["Si", 0.1716, 0.9906, 0.6104], ["O", 0.3662, 0.9997, 0.9656], ["Be", 0.3439, 0.1838, 0.1435], ["O", 0.4059, 0.8372, 0.8197], ["O", 0.6009, 0.6517, 0.4969], ["Si", 0.9642, 0.6499, 0.7838], ["Be", 0.0581, 0.2063, 0.3074], ["Si", 0.0996, 0.2178, 0.5237], ["O", 0.1734, 0.5324, 0.6806], ["O", 0.8979, 0.8449, 0.0146], ["Si", 0.9489, 0.3838, 0.2117], ["O", 0.6671, 0.7959, 0.6604], ["Be", 0.2559, 0.8901, 0.3861], ["O", 0.1967, 0.1294, 0.8879], ["O", 0.1538, 0.6637, 0.4981], ["O", 0.2037, 0.5574, 0.0575], ["Si", 0.6668, 0.209, 0.9009], ["O", 0.4517, 0.7893, 0.6086], ["Be", 0.209, 0.6584, 0.3863], ["Si", 0.5392, 0.1407, 0.2279], ["Be", 0.4751, 0.096, 0.9981], ["Si", 0.9039, 0.1744, 0.8409], ["Si", 0.6624, 0.3487, 0.6746], ["O", 0.8906, 0.6561, 0.4234], ["Si", 0.6874, 0.4667, 0.9773], ["O", 0.065, 0.7462, 0.1278], ["O", 0.1144, 0.3433, 0.7742], ["O", 0.6687, 0.3225, 0.9917], ["O", 0.7924, 0.1554, 0.9164], ["O", 0.5699, 0.1196, 0.9185], ["O", 0.4872, 0.8341, 0.0358], ["O", 0.8358, 0.3097, 0.1704], ["Be", 0.767, 0.238, 0.2651], ["Si", 0.1304, 0.4401, 0.0303], ["O", 0.064, 0.0052, 0.0312], ["O", 0.7029, 0.4773, 0.6981], ["O", 0.6598, 0.2697, 0.7832], ["O", 0.0286, 0.1351, 0.2066], ["Be", 0.9423, 0.9947, 0.7364], ["O", 0.9942, 0.3212, 0.3242], ["O", 0.6316, 0.4253, 0.4406], ["O", 0.8936, 0.3117, 0.7912], ["O", 0.4605, 0.53, 0.7423], ["O", 0.9499, 0.8566, 0.5145], ["O", 0.0615, 0.943, 0.6779], ["O", 0.0174, 0.2128, 0.9191], ["O", 0.1634, 0.9358, 0.4786], ["O", 0.8506, 0.436, 0.4464], ["Si", 0.3545, 0.8302, 0.6937], ["O", 0.3757, 0.607, 0.9297], ["Si", 0.5095, 0.9238, 0.3552], ["O", 0.155, 0.9444, 0.2217], ["Be", 0.9541, 0.9562, 0.9764], ["Be", 0.3834, 0.5992, 0.2607], ["O", 0.2124, 0.3411, 0.9792], ["O", 0.2337, 0.1174, 0.1163], ["Be", 0.9055, 0.3086, 0.4239], ["O", 0.3824, 0.2, 0.0175], ["O", 0.7942, 0.4992, 0.9058], ["O", 0.6491, 0.2286, 0.205], ["O", 0.4862, 0.5551, 0.3316], ["O", 0.5236, 0.0532, 0.1194], ["Si", 0.1006, 0.8169, 0.2366], ["Be", 0.2834, 0.1028, 0.981], ["Be", 0.4649, 0.7766, 0.1489], ["O", 0.0088, 0.6924, 0.902], ["Si", 0.9928, 0.4026, 0.8196], ["O", 0.0302, 0.4558, 0.9395], ["Be", 0.5749, 0.9274, 0.1122], ["Be", 0.7291, 0.5936, 0.1683], ["Be", 0.0765, 0.0869, 0.9227], ["O", 0.9595, 0.0245, 0.8653], ["O", 0.2935, 0.9505, 0.6592], ["O", 0.3212, 0.3611, 0.6961], ["Si", 0.7635, 0.7951, 0.7575], ["Be", 0.3449, 0.3128, 0.966], ["O", 0.3781, 0.9191, 0.3853], ["O", 0.6955, 0.4752, 0.1154], ["Si", 0.5772, 0.7759, 0.556], ["O", 0.4255, 0.3884, 0.9122], ["Si", 0.4303, 0.4326, 0.6463], ["O", 0.5608, 0.0527, 0.3318], ["Si", 0.3023, 0.6515, 0.0319], ["O", 0.2763, 0.7838, 0.9974], ["Be", 0.7053, 0.331, 0.1243], ["Si", 0.3824, 0.8649, 0.9502], ["O", 0.999, 0.8401, 0.326], ["O", 0.8713, 0.8742, 0.7217], ["Si", 0.6069, 0.5506, 0.4012], ["Si", 0.1936, 0.3966, 0.6717], ["O", 0.3896, 0.4922, 0.5339], ["O", 0.9069, 0.513, 0.2449], ["O", 0.7494, 0.2856, 0.5883]]}, "run_times": ["r²SCAN and HSE06 on the channel's crystal in our DFT code (4 atoms): 11 s on 16 vCPUs (Intel Xeon).", "melt, quench and vibrations of the glass with PET-MAD, 6 runs (130 atoms): 3,384 to 3,526 s each on 4 vCPUs (AMD EPYC).", "r²SCAN relaxation of the glass in our DFT code, 6 runs (130 atoms): 120 to 765 s each on 16 vCPUs (AMD EPYC, Intel Xeon).", "levels of the glass in our DFT code, once with HSE06 and twice with dielectric-dependent PBE0, 6 runs (130 atoms): 273 to 659 s each on 16 vCPUs (AMD EPYC, Intel Xeon).", "melt and quench of the insulator on the channel with PET-MAD, 10 runs (312 atoms): 750 to 2,808 s each on 16 vCPUs (AMD EPYC, Intel Xeon).", "r²SCAN relaxation of the stack in our DFT code, 10 runs (402 atoms): 304 to 641 s each on 16 vCPUs (AMD EPYC, Intel Xeon)."]}